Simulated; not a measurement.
{"formula": "Tl3MgNi2F9", "space_group": "P-3m1", "property": "Bader charges", "method": {"name": "r²SCAN+U (U = 2.4 eV on Ni), with Bader's analysis of the density", "program": "our DFT code", "known_error": "In our tests on over 100 crystals, our DFT code's and VASP's mean charges of an element differed by 0.01 e in the median, and by about 0.3 e at most, in perchlorates, where our DFT code's match a calculation with all the electrons."}, "notes": ["A Bader charge is not an oxidation state: in a salt it's usually smaller, and in an alloy it also counts how the atoms share the space.", "Our own script averages the atoms' charges, and gives any maximum of the density on a bond between two like atoms of a non-metal or metalloid to those atoms.", "The values leave out spin–orbit coupling.", "The remaining notes are on the crystal's structure and ground state.", "In our tests on five chlorides and bromides, the gap in r²SCAN with a U was up to 1.5 eV too narrow. We have tested no fluoride, whose gap may be several eV too narrow.", "r²SCAN+U can choose the wrong magnetic order, or give one to a crystal that really has none."], "structure": {"cell": {"a": 5.778, "c": 7.078}, "sites": [["Tl", "1a", 0, 0, 0], ["Tl", "2d", "1/3", "2/3", 0.3303], ["Mg", "1b", 0, 0, 0.5], ["Ni", "2d", "1/3", "2/3", 0.8311], ["F", "3e", 0.5, 0, 0], ["F", "6i", 0.1659, 0.8341, 0.6655]], "relaxed_in": "r²SCAN+U (U = 2.4 eV on Ni)", "starting_structure": "a calculated one from the Alexandria database"}, "values": {"mean_charges_e": {"Tl": 0.88, "Mg": 1.8, "Ni": 1.5, "F": -0.83}, "mean_basin_volumes_Å3": {"Tl": 23.3, "Mg": 4.6, "Ni": 8.8, "F": 12.5}}, "ground_state": {"method": "r²SCAN+U", "program": "our DFT code", "energy_above_hull_meV_per_atom": 2, "magnetic_order": "antiferromagnetic"}, "run_times": {"this_property": ["Our DFT code, r²SCAN+U single point with Bader charges (15 atoms, 243 k-points, spin-polarised): 39 s on 16 vCPUs (Intel Xeon)."]}}